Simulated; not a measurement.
{"formula": "ZrCr2", "space_group": "Fd-3m", "property": "the elastic constants, and the bulk, shear and Young's moduli", "method": {"name": "small strains, starting from the crystal as relaxed in OFR2", "program": "VASP 6.6.1", "run_in": "OFR2", "as_run": ["VASP strained the relaxed crystal, in OFR2."], "in_general": "The cell is strained slightly along each independent direction, its atoms are relaxed, and the elastic constants are read from the stresses, in the ground state's own method and magnetic order. The moduli are Hill's means for a dense polycrystal at 0 K. They say how a perfect crystal gives at first, and nothing of when it yields or breaks. Our DFT code, VASP or ABINIT gives the forces and stresses, and our own scripts fit the constants to them. Outside our DFT code they also relax the atoms, and they correct VASP's stress for its cutoff."}, "notes": ["VASP strained the relaxed crystal, in OFR2."], "structure": {"origin_choice": 2, "cell": {"a": 7.084}, "sites": [["Zr", "8a", 0.125, 0.125, 0.125], ["Cr", "16d", 0.5, 0.5, 0.5]], "relaxed_in": "OFR2", "starting_structure": "a measured one from the Crystallography Open Database"}, "values": {"bulk_modulus_in_GPa": 195, "shear_modulus_in_GPa": 60, "Young's_modulus_in_GPa": 164}, "notes_on_the_results": {"notes": ["Elastic constants in GPa (atoms relaxed under strains of about 2%): C₁₁ = 268, C₁₂ = 158, C₄₄ = 64.5.", "A polycrystal, by Hill's mean: bulk modulus 195 GPa, shear modulus 60.3 GPa, Young's modulus 164 GPa, Poisson's ratio 0.36."]}, "run_times": {"this_calculation": ["The learned potential PET-OMat, finite-difference Hessian to precondition DFT's relaxation, 2 runs (6 atoms): 13 to 14 s each on 4 vCPUs (AMD EPYC).", "VASP, OFR2 relaxation in a fixed cell for the elastic constants, 2 runs (6 atoms, 14×14×14 k-mesh): 70 min (8 steps) and 97 min (9 steps) on 32 vCPUs (AMD EPYC).", "Together these used 89 vCPU-hours."]}}